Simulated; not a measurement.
{"material": "amorphous Si₀.₇Al₀.₃O₁.₈₅ on 4H-SiC", "family": "amorphous insulators on GaN and silicon carbide", "design": {"channel": "4H-SiC", "host": "Si", "guest": "Al", "share": 0.3, "nitrogen": 0}, "what": "one cell of amorphous Si₀.₇Al₀.₃O₁.₈₅", "formula": "Al12O74Si28", "method": "Quenched from the melt with the learned potential PET-MAD, which also gave the vibrations, and relaxed with its cell in r²SCAN (our DFT code). The gap with vibrations is from one snapshot, so its difference from the gap at rest is noisy. A gap is at Γ. It passes over one filled level for every 20 anions, and up to as many empty ones that are spread over fewer than ten atoms. The optical permittivity is from r²SCAN in VASP.", "check_against_measurements": {"summary": "Barriers for holes were compared with 18 photoemission values from three groups, mostly of simple oxides on GaN. A change of insulator within one group's values was 0.63 eV off, against 1.03 eV for predicting no change, but among the metal oxides alone it was hardly better than predicting no change. Barriers for electrons failed the same check (1.6 eV off, no better than no change), and oxynitrides, the interface's own dipole and the other properties are unchecked.", "properties": {"barrier for holes": {"bar": "missed, with an error in a change of 0.63 eV, where 0.5 was allowed and predicting no change gives 1.03", "least_change_taken_as_resolved": "0.65 eV"}}, "failed": {"barrier for electrons": "an error in a change of 1.63 eV, against a bar of 0.50 and 1.60 for predicting no change"}}, "known_limit": "Against 12 measured cases on GaN and SiC, ten of this method's conduction edges were within about 0.8 eV, as often high as low. MgO's was about 3 eV too low, and that of an oxide of Al and Ti 1.5 eV too high. So a change in the barrier for electrons between insulators was no better than predicting none.", "caveats": ["By our own rule, a cell is partly crystallised if its cations' strongest Bragg peak is over half a perfect crystal's. Glassy ones have 0.15 to 0.4 of it, and some lie between.", "The hybrid's gaps of these glasses can miss those of real films by about 2 eV either way. Silica's is 9.9 eV against a measured 8.9 (Afanas'ev and Stesmans, 2000), and MgO's barriers on GaN are 2.3 eV for holes and 0.1 for electrons, against a measured 1.2 and 2.8 (Supardan and colleagues, 2019)."], "quench_ps": 13.8, "partly_crystallised": false, "density_g_cm3": 2.301, "optical_permittivity_zz": 2.225, "gap_ev": {"r2scan": 5.11, "hse06": 6.203, "dielectric_dependent_pbe0": 9.011, "dielectric_dependent_pbe0_with_vibrations": 8.686}, "cations": {"Al": {"anions_around": 4.0, "median_bond_angstrom": 1.743}, "Si": {"anions_around": 4.0, "median_bond_angstrom": 1.614}}, "largest_force_left_ev_angstrom": 0.025, "structure_from_learned_potential": {"lattice_angstrom": [[11.864, 0.0, 0.0], [0.0, 11.864, 0.0], [0.0, 0.0, 11.864]], "sites_fractional": [["O", 0.2311, 0.1163, 0.4699], ["O", 0.0194, 0.174, 0.4753], ["O", 0.7531, 0.4648, 0.4441], ["O", 0.799, 0.1317, 0.4854], ["Si", 0.0159, 0.0535, 0.0159], ["Si", 0.9714, 0.8398, 0.4613], ["Al", 0.1264, 0.7504, 0.6606], ["Si", 0.6704, 0.2507, 0.1545], ["O", 0.368, 0.8569, 0.1869], ["O", 0.951, 0.1437, 0.943], ["O", 0.6736, 0.9232, 0.7815], ["Si", 0.6427, 0.6243, 0.9486], ["O", 0.4006, 0.5105, 0.5171], ["O", 0.0279, 0.4358, 0.2454], ["O", 0.8174, 0.1264, 0.7309], ["Si", 0.8447, 0.8656, 0.0567], ["Al", 0.3079, 0.5617, 0.6157], ["O", 0.2833, 0.6632, 0.1383], ["O", 0.3735, 0.0385, 0.3208], ["Al", 0.5866, 0.6322, 0.2147], ["O", 0.1116, 0.1037, 0.1001], ["Si", 0.1723, 0.2156, 0.1561], ["O", 0.4087, 0.1728, 0.7388], ["Si", 0.8306, 0.0491, 0.2182], ["O", 0.5511, 0.6327, 0.0633], ["O", 0.2233, 0.5248, 0.3068], ["Si", 0.3067, 0.6251, 0.2726], ["O", 0.965, 0.5237, 0.8527], ["O", 0.5203, 0.3497, 0.8015], ["O", 0.9227, 0.0958, 0.3036], ["O", 0.5341, 0.2261, 0.1588], ["O", 0.125, 0.8311, 0.1718], ["O", 0.7537, 0.3279, 0.6215], ["Si", 0.094, 0.4261, 0.5569], ["O", 0.1879, 0.4895, 0.6284], ["O", 0.7019, 0.1363, 0.9087], ["O", 0.9068, 0.9917, 0.1046], ["O", 0.6699, 0.7533, 0.9235], ["O", 0.4323, 0.2127, 0.9566], ["Si", 0.4164, 0.2704, 0.8363], ["Si", 0.6661, 0.8788, 0.2283], ["Si", 0.7469, 0.8236, 0.8349], ["O", 0.5596, 0.9598, 0.2421], ["Si", 0.4258, 0.1826, 0.0881], ["O", 0.2882, 0.7219, 0.3676], ["O", 0.8186, 0.532, 0.6542], ["O", 0.7456, 0.5474, 0.9833], ["O", 0.2651, 0.708, 0.5922], ["Si", 0.1323, 0.8361, 0.8989], ["O", 0.9507, 0.9685, 0.4972], ["Si", 0.303, 0.4833, 0.8579], ["Si", 0.0664, 0.5834, 0.9168], ["Si", 0.4285, 0.9737, 0.2127], ["O", 0.1097, 0.8082, 0.5071], ["O", 0.0744, 0.5345, 0.0455], ["O", 0.7162, 0.8735, 0.1002], ["O", 0.8362, 0.3445, 0.8487], ["Si", 0.2476, 0.789, 0.4782], ["Al", 0.6837, 0.0657, 0.7852], ["O", 0.1519, 0.8461, 0.7647], ["Si", 0.4832, 0.1707, 0.6243], ["Si", 0.0838, 0.5289, 0.3238], ["O", 0.9955, 0.3849, 0.64], ["Al", 0.7559, 0.1843, 0.6114], ["O", 0.3799, 0.5333, 0.7462], ["O", 0.0509, 0.5116, 0.4542], ["O", 0.3099, 0.9069, 0.4869], ["Si", 0.4978, 0.419, 0.5149], ["O", 0.163, 0.3286, 0.4866], ["O", 0.974, 0.8423, 0.327], ["O", 0.4751, 0.2953, 0.5654], ["Si", 0.7371, 0.4517, 0.5781], ["Al", 0.7956, 0.4101, 0.9852], ["O", 0.5804, 0.581, 0.8389], ["O", 0.4186, 0.0474, 0.0993], ["Al", 0.9119, 0.4346, 0.7504], ["O", 0.9096, 0.385, 0.0693], ["O", 0.6938, 0.3265, 0.0479], ["O", 0.707, 0.3091, 0.2753], ["O", 0.5954, 0.4783, 0.6083], ["Si", 0.1406, 0.2094, 0.4266], ["Al", 0.8322, 0.1927, 0.869], ["Si", 0.3389, 0.0374, 0.4516], ["Al", 0.2533, 0.8125, 0.1095], ["Al", 0.4063, 0.5953, 0.0786], ["Si", 0.9187, 0.0903, 0.442], ["O", 0.6139, 0.1359, 0.6585], ["O", 0.2505, 0.8281, 0.9661], ["O", 0.8471, 0.8704, 0.9226], ["O", 0.5515, 0.4092, 0.3931], ["Al", 0.8825, 0.6773, 0.6456], ["O", 0.1471, 0.2157, 0.2905], ["O", 0.7697, 0.9474, 0.2873], ["Si", 0.0301, 0.4203, 0.1086], ["O", 0.1869, 0.5507, 0.8555], ["O", 0.4384, 0.0787, 0.535], ["O", 0.8898, 0.7509, 0.517], ["O", 0.6727, 0.5241, 0.2458], ["O", 0.0634, 0.9455, 0.9497], ["Al", 0.5275, 0.4843, 0.7526], ["O", 0.3075, 0.2264, 0.1407], ["O", 0.8015, 0.7467, 0.7412], ["O", 0.0436, 0.6491, 0.2746], ["O", 0.9152, 0.7711, 0.125], ["Si", 0.6759, 0.4257, 0.3355], ["O", 0.0609, 0.7199, 0.9237], ["O", 0.4375, 0.5874, 0.2387], ["Si", 0.0161, 0.7705, 0.2197], ["O", 0.1232, 0.3223, 0.0891], ["O", 0.7444, 0.1338, 0.1605], ["O", 0.3013, 0.3481, 0.8385], ["O", 0.0223, 0.6576, 0.6758], ["O", 0.3717, 0.5093, 0.9715], ["O", 0.6324, 0.756, 0.2703]]}, "structure_after_r2scan": {"lattice_angstrom": [[11.803, 0.116, 0.12], [0.116, 12.051, 0.14], [0.12, 0.14, 11.645]], "sites_fractional": [["O", 0.2239, 0.1127, 0.4765], ["O", 0.0104, 0.1725, 0.4772], ["O", 0.7613, 0.4637, 0.4386], ["O", 0.7914, 0.1288, 0.4843], ["Si", 0.0134, 0.0519, 0.0145], ["Si", 0.9706, 0.8419, 0.46], ["Al", 0.121, 0.746, 0.66], ["Si", 0.6698, 0.2503, 0.1571], ["O", 0.3612, 0.866, 0.1805], ["O", 0.9467, 0.1436, 0.9433], ["O", 0.6739, 0.9285, 0.7803], ["Si", 0.6464, 0.6246, 0.944], ["O", 0.4037, 0.5135, 0.5123], ["O", 0.042, 0.4346, 0.2507], ["O", 0.8149, 0.1303, 0.7326], ["Si", 0.841, 0.8674, 0.055], ["Al", 0.3084, 0.5608, 0.6138], ["O", 0.2905, 0.668, 0.1388], ["O", 0.3677, 0.0381, 0.3218], ["Al", 0.5938, 0.6285, 0.2124], ["O", 0.1091, 0.0993, 0.0978], ["Si", 0.1689, 0.2079, 0.1543], ["O", 0.4023, 0.1824, 0.738], ["Si", 0.8252, 0.0443, 0.2197], ["O", 0.554, 0.6306, 0.0605], ["O", 0.2265, 0.5358, 0.3137], ["Si", 0.3124, 0.6315, 0.2766], ["O", 0.9668, 0.5231, 0.858], ["O", 0.5193, 0.3527, 0.7976], ["O", 0.9188, 0.0907, 0.3013], ["O", 0.5319, 0.2341, 0.1632], ["O", 0.1225, 0.8242, 0.1633], ["O", 0.7555, 0.3277, 0.6191], ["Si", 0.0971, 0.4231, 0.5583], ["O", 0.1951, 0.4806, 0.6257], ["O", 0.6975, 0.1373, 0.9136], ["O", 0.902, 0.9894, 0.1029], ["O", 0.6665, 0.7537, 0.921], ["O", 0.4357, 0.2162, 0.9571], ["Si", 0.4147, 0.2762, 0.8362], ["Si", 0.6653, 0.8724, 0.2328], ["Si", 0.7451, 0.8256, 0.8318], ["O", 0.5529, 0.9431, 0.2596], ["Si", 0.4302, 0.1823, 0.0905], ["O", 0.2944, 0.7302, 0.3677], ["O", 0.819, 0.5302, 0.6531], ["O", 0.7509, 0.5495, 0.9809], ["O", 0.2626, 0.7051, 0.5933], ["Si", 0.127, 0.8344, 0.8964], ["O", 0.9469, 0.9672, 0.4984], ["Si", 0.3042, 0.4881, 0.8595], ["Si", 0.0671, 0.585, 0.9181], ["Si", 0.428, 0.9725, 0.2152], ["O", 0.1091, 0.8097, 0.506], ["O", 0.0821, 0.5312, 0.0472], ["O", 0.711, 0.8782, 0.0992], ["O", 0.8379, 0.3462, 0.853], ["Si", 0.2493, 0.7927, 0.4808], ["Al", 0.6824, 0.0685, 0.7891], ["O", 0.1404, 0.8447, 0.7588], ["Si", 0.4802, 0.1748, 0.6224], ["Si", 0.086, 0.5324, 0.3263], ["O", 0.9995, 0.3835, 0.6467], ["Al", 0.7525, 0.1869, 0.6109], ["O", 0.3829, 0.5361, 0.7453], ["O", 0.0504, 0.5126, 0.459], ["O", 0.3105, 0.9076, 0.4953], ["Si", 0.5014, 0.4213, 0.5107], ["O", 0.1578, 0.3237, 0.4839], ["O", 0.9768, 0.8466, 0.3235], ["O", 0.478, 0.2972, 0.5581], ["Si", 0.7413, 0.451, 0.5753], ["Al", 0.8001, 0.4131, 0.9904], ["O", 0.5875, 0.5796, 0.8337], ["O", 0.4402, 0.0493, 0.1012], ["Al", 0.9149, 0.4371, 0.7554], ["O", 0.9108, 0.3924, 0.0807], ["O", 0.6984, 0.3256, 0.0481], ["O", 0.7124, 0.3061, 0.2765], ["O", 0.5981, 0.4781, 0.6038], ["Si", 0.134, 0.2057, 0.429], ["Al", 0.8267, 0.196, 0.8714], ["Si", 0.3354, 0.0375, 0.4566], ["Al", 0.2543, 0.8129, 0.103], ["Al", 0.4109, 0.5938, 0.08], ["Si", 0.9139, 0.0884, 0.4422], ["O", 0.6104, 0.1393, 0.6602], ["O", 0.2487, 0.826, 0.9568], ["O", 0.8451, 0.8693, 0.9184], ["O", 0.5582, 0.4155, 0.387], ["Al", 0.8806, 0.6741, 0.6432], ["O", 0.1403, 0.2074, 0.2904], ["O", 0.7668, 0.9417, 0.2902], ["Si", 0.0353, 0.4192, 0.1126], ["O", 0.1892, 0.5594, 0.8511], ["O", 0.4346, 0.0831, 0.5363], ["O", 0.8899, 0.751, 0.5138], ["O", 0.6838, 0.5202, 0.2344], ["O", 0.0595, 0.9443, 0.948], ["Al", 0.5303, 0.4864, 0.7509], ["O", 0.3051, 0.2134, 0.141], ["O", 0.7985, 0.7472, 0.7375], ["O", 0.0359, 0.6481, 0.2752], ["O", 0.9094, 0.7719, 0.1258], ["Si", 0.6852, 0.425, 0.33], ["O", 0.0571, 0.7195, 0.9266], ["O", 0.4434, 0.5894, 0.2423], ["Si", 0.013, 0.7692, 0.2175], ["O", 0.1217, 0.3162, 0.0862], ["O", 0.7369, 0.1299, 0.1643], ["O", 0.2997, 0.3552, 0.8435], ["O", 0.0201, 0.6523, 0.6754], ["O", 0.3723, 0.5114, 0.9741], ["O", 0.6424, 0.7466, 0.2698]]}, "run_times": ["r²SCAN and HSE06 on the channel's crystal in our DFT code (8 atoms): 8 s on 16 vCPUs (Intel Xeon).", "melt, quench and vibrations of the glass with PET-MAD, 6 runs (114 atoms): 998 to 3,211 s each on 4 vCPUs (AMD EPYC, Intel Xeon).", "r²SCAN relaxation of the glass in our DFT code, 6 runs (114 atoms): 89 to 119 s each on 16 vCPUs (AMD EPYC).", "levels of the glass in our DFT code, once with HSE06 and twice with dielectric-dependent PBE0, 6 runs (114 atoms): 182 to 553 s each on 16 vCPUs (AMD EPYC).", "melt and quench of the insulator on the channel with PET-MAD, 10 runs (294 atoms): 1,124 to 1,945 s each on 16 vCPUs (AMD EPYC).", "r²SCAN relaxation of the stack in our DFT code, 10 runs (390 atoms): 142 to 563 s each on 16 vCPUs (AMD EPYC, Intel Xeon)."]}